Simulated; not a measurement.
{"formula": "Mg2RuO4", "space_group": "P4_122", "property": "surface energy and band edges", "of": {"face": "(1 1 0)", "terminations": ["Mg2Ru2O6, with 2 O at 0.23 Å beneath it as cut", "2 Mg, with Mg2Ru2O6 at 1.03 Å beneath it as cut"]}, "method": {"name": "r²SCAN on a slab, with HSE06 for the band edges that are marked so", "program": "dft"}, "notes": ["Those differ slightly, which adds to the error of any difference between the runs, and can by itself fail a check.", "The cut breaks 11.2 Mg–O (1.96 to 2.05 Å) and 5.6 Ru–O (2.03 Å) bonds per nm², for the two new faces together.", "The slab's two sides differ, so its energy and stress are their means, and any pair of numbers is in the order of the terminations.", "The slab is bare and stoichiometric. A learned potential (PET-OMat) chose its cut and starting positions, from which r²SCAN relaxed it, with its middle held.", "The remaining notes are on the crystal's structure and ground state.", "r²SCAN can choose the wrong magnetic order, or give one to a crystal that really has none."], "caution": "Some of these results are doubtful; see the notes after them.", "values": {"mean_surface_energy_J_per_m2": null, "ionisation_energy_eV": null, "electron_affinity_eV": null}, "structure": {"cell": {"a": 6.006, "c": 8.396}, "sites": [["Mg", "4a", 0, 0.2555, 0], ["Mg", "4c", 0.2374, 0.2374, 0.375], ["Ru", "4b", 0.5, 0.2623, 0], ["O", "8d", 0.0352, 0.2616, 0.7546], ["O", "8d", 0.2539, 0.4932, 0.993]], "relaxed_in": "r²SCAN", "starting_structure": "a calculated one from the Alexandria database", "slab": {"atoms": 168, "thickness_A": 25.5, "surface_cell": {"a": 8.4, "b": 8.49, "gamma": 90.0}}}, "ground_state": {"method": "r²SCAN", "program": "dft", "energy_above_hull_meV_per_atom": 35, "magnetic_order": "antiferromagnetic"}, "notes_on_the_results": {"notes": ["The slab, or the cell that it's set against, may not have kept the crystal's state of spins and orbitals, since the slab has under a quarter of that cell's gap. So its figures are unreliable, and none is given as a value.", "The remaining notes are on the crystal's structure and ground state.", "Without a U, the gap in r²SCAN of a compound with moments on an open d shell can be several times too narrow.", "The ground state leaves out spin–orbit coupling, which is strong on Ru, and can change or remove the moments, and with them the order and any gap."], "on_the_method": {"known_error": "None applies, since it gives no value."}}, "run_times": {"this_property": ["The learned potential PET-OMat, first guess at the structure, which DFT may not use (56 atoms): 16 s on 4 vCPUs (AMD EPYC).", "The learned potential PET-OMat, screening and relaxations of candidate slabs, 6 runs: from 8 s (at most 96 atoms) to 8.7 min (at most 200 atoms, 7 faces) on 16 vCPUs (AMD EPYC), summing to 16 min.", "r²SCAN single point, 22 runs (spin-polarised): from 82 s (112 atoms, 4 k-points, cell with vacuum) to 74 min (168 atoms, 12 k-points, cell with vacuum) on 16 vCPUs (Intel Xeon), summing to 5.3 h.", "r²SCAN single point, 4 runs (168 atoms, spin-polarised, cell with vacuum): from 23 min to 78 min (both of those: 35 k-points) on 32 vCPUs (Intel Xeon), summing to 2.9 h.", "r²SCAN single point, 5 runs (spin-polarised): from 39 s (56 atoms, 80 k-points) to 7.9 min (112 atoms, 16 k-points, cell with vacuum) on 16 vCPUs, summing to 15 min.", "r²SCAN single point (112 atoms, 49 k-points, spin-polarised, cell with vacuum): 7.4 min on 32 vCPUs (AMD EPYC).", "r²SCAN relaxation in a fixed cell, 2 runs (112 atoms, 9 k-points, spin-polarised, cell with vacuum): 5.7 min (7 steps) and 9.5 min (10 steps) on 16 vCPUs (AMD EPYC).", "r²SCAN relaxation in a fixed cell (112 atoms, 9 k-points, spin-polarised, cell with vacuum, 10 steps): 17 s on one H100 GPU.", "r²SCAN relaxation in a fixed cell (112 atoms, 25 k-points, spin-polarised, cell with vacuum, 3 steps): 98 min on 16 vCPUs (AMD EPYC).", "r²SCAN relaxation in a fixed cell (168 atoms, 25 k-points, spin-polarised, cell with vacuum, 10 steps): 31 min on 32 vCPUs (Intel Xeon).", "r²SCAN relaxation in a fixed cell, 9 runs (spin-polarised, cell with vacuum): from 4.8 min (112 atoms, 9 k-points, 7 steps) to 27 min (168 atoms, 25 k-points, 8 steps) on 16 vCPUs, summing to 1.7 h.", "r²SCAN single point with band energies (168 atoms, 49 k-points, bands at 20 k-points, spin-polarised, cell with vacuum): 26 min on 32 vCPUs (Intel Xeon).", "r²SCAN single point with band energies, 6 runs (spin-polarised): from 22 s (56 atoms, 36 k-points, bands at 1 k-point) to 22 min (168 atoms, 12 k-points, bands at 17 k-points, cell with vacuum) on 16 vCPUs, summing to 74 min.", "HSE06 single point with band energies (56 atoms, 8 k-points, bands at 4 k-points, spin-polarised): 1.9 min on 32 vCPUs (Intel Xeon).", "HSE06 single point, 2 runs (112 atoms, 9 k-points, spin-polarised, cell with vacuum): 25 to 41 min each on 32 vCPUs (Intel Xeon).", "HSE06 single point, 4 runs (112 atoms, 4 k-points, spin-polarised, cell with vacuum): 10 to 27 min each on 16 vCPUs (Intel Xeon), summing to 84 min.", "Together these used 356 vCPU-hours and 17 s of an H100.", "These runs were for 6 cuts of its faces together."]}}